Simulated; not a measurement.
{"formula": "Ca8AsP5", "space_group": "I-4", "property": "electric field gradients and quadrupole couplings", "method": {"name": "r²SCAN", "program": "dft", "known_error": "In our tests on 74 crystals, 83 quadrupole couplings of various elements lay typically 10% from the measured ones, and within 25% four times in five, though small ones can be far off."}, "notes": ["The gradients are for atoms at rest. Vzz is the tensor's principal value of largest size. A coupling is the size of eQVzz/h, for the isotope's tabulated quadrupole moment Q (Stone, IAEA, INDC(NDS)-0833, 2021). A site's number counts its element's sites in the structure's order."], "structure": {"cell": {"a": 8.759, "c": 8.726}, "sites": [["Ca", "8g", 0.0689, 0.1828, 0.3079], ["Ca", "8g", 0.071, 0.3238, 0.9439], ["As", "2a", 0, 0, 0], ["P", "2c", 0, 0.5, 0.25], ["P", "8g", 0.1261, 0.2507, 0.6259]], "relaxed_in": "r²SCAN", "starting_structure": "a calculated one from the Alexandria database"}, "values": {"sites": {"Ca1": {"Vzz_1e21_V_per_m2": -0.77, "asymmetry": 0.01, "isotope": "43Ca", "quadrupole_coupling_size_MHz": 0.764, "highest_NQR_line_MHz": 0.164}, "Ca2": {"Vzz_1e21_V_per_m2": -0.95, "asymmetry": 0.47, "isotope": "43Ca", "quadrupole_coupling_size_MHz": 0.938, "highest_NQR_line_MHz": 0.196}, "As": {"Vzz_1e21_V_per_m2": 4.54, "asymmetry": 0.0, "Vzz_axis": "along c", "isotope": "75As", "quadrupole_coupling_size_MHz": 34.1, "highest_NQR_line_MHz": 17.1}, "P1": {"Vzz_1e21_V_per_m2": 2.21, "asymmetry": 0.0}, "P2": {"Vzz_1e21_V_per_m2": 2.26, "asymmetry": 0.34}}}, "ground_state": {"method": "r²SCAN", "program": "dft", "energy_above_hull_meV_per_atom": 71, "magnetic_order": "none"}, "notes_on_the_results": {"notes": ["By Löwdin's projections, As's p orbital along the axis of Vzz holds 1.35 electrons, and the two across it 1.39 each on average. These counts move charge from anions to cations, so they compare only between sites with like neighbours, and to about 0.03 electron. In our tests an imbalance of under 0.2 electron followed the gradient poorly.", "At Ca1, Ca2, P1 and P2, a coarser mesh of k-points may change the gradient by up to a quarter, or by 0.04 × 10²¹ V/m² where it is small.", "The remaining notes are on the crystal's structure and ground state.", "The ground state's Fermi level lies about 0.6 eV below a gap of about 2.0 eV, with 2 holes between them for every 14 atoms."]}, "run_times": {"this_property": ["r²SCAN single point with electric field gradients, 2 runs (14 atoms): 12 s (256 k-points) and 24 s (576 k-points) on 16 vCPUs (AMD EPYC).", "r²SCAN single point (14 atoms, 256 k-points): 14 s on 16 vCPUs (AMD EPYC).", "Together these used 13 vCPU-minutes."]}}